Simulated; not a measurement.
{"formula": "LaRuIn", "space_group": "Pnma", "property": "relaxed structure and formation energy", "method": {"name": "r²SCAN", "program": "dft", "known_error": "On alloys and other crystals with few anions or none in our tests, it missed measured formation enthalpies by 0.05 eV per atom and volumes by 1.5% on average. Its competing phases and elements may have used any of our builds. Put on one zero, their energies agreed within 0.13 meV per atom in nine of ten, but about one magnetic run in fifty ended in another state."}, "notes": ["The hull is built from a list of measured and predicted phases of these elements, in the same method. Most of those were relaxed by a learned potential and then loosely by DFT, which in a few left the potential's cell as it was.", "In our tests the cohesive energies of 22 transition metals missed by 0.4 eV per atom on average, and a compound carries its elements' errors in proportion.", "The states at the Fermi level are averaged over about 0.1 eV.", "The formation energy is relative to double hcp La, hcp Ru and tetragonal In.", "Our list of phases has no other structure of this formula, so none was compared."], "values": {"formation_energy_eV_per_atom": -0.416, "energy_above_hull_meV_per_atom": 70, "cohesive_energy_eV_per_atom": 4.63, "band_gap_eV": 0.0, "states_at_fermi_level_per_eV_per_atom": 0.49, "unenhanced_sommerfeld_coefficient_mJ_per_K2_per_mol_of_atoms": 1.15, "density_g_per_cm3": 8.57, "volume_Å3_per_atom": 22.91, "magnetic_order": "none", "dimensions_of_bonding": 3, "is_polar": false, "nearest_neighbours_Å": {"Ru–In": 2.82, "La–Ru": 2.96}, "neighbours": {"La": "5 Ru (2 at 2.96, 2 at 2.97 and 1 at 3.60 Å), 6 In at 3.36 to 3.50 Å and 6 La (2 at 3.90, 2 at 3.96 and 2 at 4.07 Å)", "Ru": "4 In (2 at 2.82, 1 at 2.83 and 1 at 2.99 Å) and 5 La (2 at 2.96, 2 at 2.97 and 1 at 3.60 Å)", "In": "4 Ru (2 at 2.82, 1 at 2.83 and 1 at 2.99 Å), 2 In at 3.13 Å and 6 La at 3.36 to 3.50 Å [distorted cuboctahedron]"}, "lowest_mixture_of_other_formulas": [{"formula": "La3Ru2In3", "space_group": "C2/m", "share_of_atoms": 0.889, "formation_energy_eV_per_atom": -0.547, "structure_is_by_analogy": true}, {"formula": "Ru", "share_of_atoms": 0.111}], "energy_above_that_mixture_meV_per_atom": 70}, "structure": {"cell": {"a": 7.457, "b": 4.067, "c": 9.067}, "sites": [["La", "4c", 0.0177, 0.25, 0.187], ["Ru", "4c", 0.267, 0.25, 0.8472], ["In", "4c", 0.1476, 0.25, 0.5507]], "relaxed_in": "r²SCAN", "before_relaxation": {"source": "a calculated one from the Alexandria database", "space_group": "Pnma", "cell": {"a": 7.469, "b": 4.111, "c": 9.058}, "sites": [["La", "4c", 0.0214, 0.25, 0.1855], ["Ru", "4c", 0.2644, 0.25, 0.8516], ["In", "4c", 0.1474, 0.25, 0.5532]]}}, "notes_on_the_results": {"notes": ["DFT reaches this structure both by itself and after a learned potential has taken the relaxation's first steps. No distortion of lower symmetry was looked for, except any that an order of spins or orbitals brings, so the crystal may be unstable against one.", "No lower state came from starting with parallel or opposed spins."]}, "run_times": {"relaxation_and_ground_state": ["The learned potential PET-MAD, first guess at the structure, which DFT may not use (12 atoms): 12 s on 4 vCPUs (Intel Xeon).", "r²SCAN single point, 9 runs (12 atoms): from 25 s (144 k-points, light settings) to 1.7 min (126 k-points, spin-polarised, light settings) on 4 vCPUs (Intel Xeon), summing to 8.9 min.", "r²SCAN single point, 4 runs: from 13 s to 35 s (both of those: 24 atoms, 72 k-points, spin-polarised, light settings) on 16 vCPUs (Intel Xeon), summing to 90 s.", "r²SCAN relaxation (12 atoms, 144 k-points, 7 steps): 25 s on 16 vCPUs (Intel Xeon).", "r²SCAN relaxation (12 atoms, 60 k-points, 4 steps): 44 s on 4 vCPUs (Intel Xeon).", "r²SCAN single point with band energies (12 atoms, 168 k-points, bands at 177 k-points): 30 s on 16 vCPUs (Intel Xeon).", "Together these used 78 vCPU-minutes."]}}